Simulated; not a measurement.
{"formula": "Cu2GeTe2S", "space_group": "Imm2", "property": "optical response and colour of a metal", "method": {"name": "r²SCAN", "program": "dft", "known_error": "In our tests on 21 metals, its reflectance near 633 nm missed the measured one by 4 percentage points in the median, but by 19 to 28 in copper, TiN and AuAl₂, and in an earlier test by 38 in VN."}, "notes": ["The spectrum is that of independent particles, without local fields or spin–orbit coupling. The free electrons' damping isn't calculated, but taken as 0.1 eV. The transitions between bands are smeared by 0.1 eV, and their lifetimes, which would smooth peaks and dips, are left out.", "A reflectance is a flat surface's at normal incidence, and the colour is that of its mirror reflection in daylight. They and ε are means over polarisations. The film is free-standing and has that mean ε, and the sunlight is AM1.5G. The sphere is far smaller than the wavelength, and a value for a range is a mean over photon energy. The dip is the lowest clear local minimum from 390 to 750 nm, and its place is only rough.", "r²SCAN puts the filled d bands of Cu too high, so any transitions from them begin too low, in a true metal by some tenths of an eV.", "The lowest plasmon is taken as the first energy at which ε₁ rises through zero with an ε₂ under 2, or under 5 if that zero is sharp. The strongest peak of energy loss can lie far higher. Over 8 eV ε₁ often grazes zero, so the plasmon can be many eV wide, and another zero could have counted. Its energy hasn't been tested against measurement.", "The remaining notes are on the crystal's structure and ground state.", "r²SCAN puts Cu's and Ag's filled d levels too high, so such a compound's gap is typically 0.6 to 1.1 eV too narrow, and can close."], "structure": {"cell": {"a": 4.16, "b": 12.259, "c": 5.592}, "sites": [["Cu", "4d", 0, 0.3495, 0], ["Ge", "2a", 0, 0, 0.0404], ["Te", "4d", 0, 0.1705, 0.7596], ["S", "2b", 0, 0.5, 0.7664]], "relaxed_in": "r²SCAN", "starting_structure": "a calculated one from the Open Quantum Materials Database"}, "values": {"unscreened_plasma_energy_of_free_electrons_eV": 1.96, "least_unscreened_plasma_energy_over_polarisations_eV": 1.38, "polarisation_of_plasmon_and_onset": "along a", "lowest_plasmon_eV": 16.73, "interband_onset_eV": null, "reflectance_percent": {"450 nm": 31, "550 nm": 25, "633 nm": 29, "650 nm": 30}, "permittivity_at_633_nm": {"ε1": 4.1, "ε2": 5.4}, "dip_in_reflectance": {"wavelength_nm": 550, "reflectance_percent": 25}, "interband_ε2": {"0.5 eV": 24, "0.75 eV": 16, "1 eV": 11, "1.25 eV": 10, "1.5 eV": 9.3, "2 eV": 5.1, "3 eV": 7.6, "5 eV": 7.7}, "colour_CIELAB": {"L*": 58, "a*": 6, "b*": -7, "C*": 9}, "sunlight_absorbed_by_an_opaque_piece_percent": 64, "daylight_through_a_10_nm_film_percent": 60, "width_of_hyperbolic_range_eV": 0.0, "absorption_of_a_small_sphere_in_water_um2_per_um3": {"400 to 700 nm": 12, "700 to 1350 nm": 8.6}, "mean_interband_ε2_from_800_to_2500_nm": 13}, "ground_state": {"method": "r²SCAN", "program": "dft", "energy_above_hull_meV_per_atom": 57, "magnetic_order": "none"}, "notes_on_the_results": {"notes": ["The free electrons' plasma energy is 1.96 eV (2.7 along a, 1.6 along b and 1.4 along c). The plasmon is given for light polarised along a, where the crystal conducts best. That polarisation's ε₁ first rises through zero at 1.13 eV, but with an ε₂ of 11 that is too damped to count as a plasmon. The lowest zero that is sharp, or has little loss, is the plasmon at 16.73 eV.", "Up to 8 eV, the mean ε₂ of the transitions between bands has a local peak of 11 at 3.7 eV. For light polarised along a, the ε₂ of the transitions between bands is already over 1 at 0.3 eV, the lowest energy that is looked at, so no onset is given. A clear window, in which it stays under 1 just above the plasmon, is looked for only where the plasmon lies under 5 eV.", "At 633 nm, by axis, ε is −0.48 + 6.3i along a, 7.9 + 5.1i along b and 5.0 + 4.8i along c. Depending on the polarisation, it reflects 36% along a, 28% along b and 24% along c, a contrast of 13 points by the unrounded values.", "Between 0.5 and 5 eV, a small sphere of it in water absorbs with its most prominent peak at 1.93 eV, where its cross-section for each volume is 15 μm² per μm³ and ε is −0.70 + 6.6i for the polarisation that absorbs most. By 5 eV that cross-section has risen further, to 48. The sphere's plasmon needs ε₁ near −3.5 and a small ε₂.", "From 0.3 eV, the lowest energy that is looked at, to 1.12 eV, ε₁ is negative for one polarisation and positive for another, and that is the widest of several such stretches. But to count as hyperbolic it has to be larger in size than ε₂ in both, and no such range is 0.05 eV wide. Within that stretch it comes nearest at 0.89 eV, where ε is −9.2 + 16i along a, 5.7 + 12i along b and 7.0 + 12i along c."]}, "run_times": {"this_property": ["r²SCAN single point with independent-particle optics (6 atoms, 480 k-points, 41 empty bands): 17 min on 4 vCPUs (AMD EPYC)."]}}